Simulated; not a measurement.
{"formula": "Mn7SbO8(AsO4)", "space_group": "Imma", "property": "magnetic ordering temperature, exchange couplings and magnons", "method": {"name": "r²SCAN+U (U = 1.7 eV on Mn) fit to collinear orders' energies, with a classical Monte Carlo", "program": "The DFT code and UppASD 6.0.2", "known_error": "On oxides and fluorides with a U it was mostly too low, and came within a quarter of the measured ordering temperature for 7 of 9 in our first test but only 1 of 11 in a second, where it gave 0.1 to 2 times the measured one, and it was far too high for a ferromagnetic iodide."}, "notes": ["These values belong to the calculated collinear order, which may well not be the real one, and another order would have others.", "The model leaves out anisotropy, which can hold a collinear order against a small gain.", "The Curie–Weiss temperature is much rougher than an ordering temperature, and can have the wrong sign where couplings compete.", "A coupling's neighbours are the number of such pairs that an atom of its first site has, on average.", "With the same couplings, quantum spins S would have mean-field and Curie–Weiss temperatures (S + 1)/S times as large as these classical ones.", "With a U the couplings and magnons may still be too strong. Classical spins order too low, which can hide that in the temperature.", "An element's sites are numbered as they come in the structure.", "The values leave out spin–orbit coupling.", "The remaining notes are on the crystal's structure and ground state.", "A non-collinear magnetic order, of which none was calculated, may be lower.", "In our tests on oxides of divalent Mn or Ni, the gap in r²SCAN with a U was mostly too narrow, by up to 1.8 eV.", "r²SCAN+U can choose the wrong magnetic order, or give one to a crystal that really has none."], "caution": "Some of these results are doubtful; see the notes after them.", "values": {"curie_temperature_K": null, "mean_field_temperature_K": null, "curie_weiss_temperature_K": -238, "model_keeps_the_order": false, "magnon_bandwidth_meV": null, "mean_spins_with_what_they_induce_μB": {"Mn1": 5.0, "Mn2": 5.0, "Mn3": 5.0, "Mn4": 5.0}, "chief_couplings": [{"pair": "Mn1–Mn2", "distance_Å": 2.97, "neighbours": 2, "spins": "opposed", "J_meV": -13.8}, {"pair": "Mn1–Mn2", "distance_Å": 4.27, "neighbours": 4, "spins": "opposed", "J_meV": -7.2}, {"pair": "Mn1–Mn1", "distance_Å": 3.07, "neighbours": 2, "spins": "parallel", "J_meV": -4.4}, {"pair": "Mn2–Mn2", "distance_Å": 3.07, "neighbours": 2, "spins": "parallel", "J_meV": -8.5}, {"pair": "Mn4–Mn4", "distance_Å": 3.17, "neighbours": 1, "spins": "opposed", "J_meV": -12.7}, {"pair": "Mn4–Mn4", "distance_Å": 5.01, "neighbours": 2, "spins": "parallel", "J_meV": -1.2}, {"pair": "Mn2–Mn4", "distance_Å": 3.18, "neighbours": 2, "spins": "half opposed", "J_meV": -3.6}, {"pair": "Mn1–Mn4", "distance_Å": 3.28, "neighbours": 4, "spins": "half opposed", "J_meV": -4.0}, {"pair": "Mn3–Mn4", "distance_Å": 3.5, "neighbours": 1, "spins": "opposed", "J_meV": -3.9}, {"pair": "Mn3–Mn4", "distance_Å": 3.66, "neighbours": 2, "spins": "opposed", "J_meV": -7.3}, {"pair": "Mn3–Mn3", "distance_Å": 3.62, "neighbours": 1, "spins": "opposed", "J_meV": -11.4}, {"pair": "Mn3–Mn3", "distance_Å": 3.72, "neighbours": 2, "spins": "parallel", "J_meV": -3.0}, {"pair": "Mn2–Mn3", "distance_Å": 3.68, "neighbours": 2, "spins": "half opposed", "J_meV": -5.4}, {"pair": "Mn2–Mn3", "distance_Å": 3.71, "neighbours": 2, "spins": "half opposed", "J_meV": -3.9}]}, "structure": {"cell": {"a": 6.143, "b": 18.97, "c": 8.797}, "sites": [["Mn", "4c", 0.25, 0.25, 0.25], ["Mn", "8g", 0.25, 0.0935, 0.25], ["Mn", "8h", 0, 0.0736, 0.631], ["Mn", "8h", 0, 0.1664, 0.9749], ["Sb", "4a", 0, 0, 0], ["As", "4e", 0, 0.25, 0.6206], ["O", "8h", 0, 0.0103, 0.225], ["O", "8h", 0, 0.1715, 0.2163], ["O", "8h", 0, 0.1763, 0.7302], ["O", "8i", 0.23, 0.25, 0.5118], ["O", "16j", 0.2223, 0.077, 0.9949]], "relaxed_in": "r²SCAN+U (U = 1.7 eV on Mn)", "starting_structure": "a measured one from the Crystallography Open Database"}, "ground_state": {"method": "r²SCAN+U", "program": "dft", "energy_above_hull_meV_per_atom": 0, "magnetic_order": "ferrimagnetic", "kind_of_order_is_decided_in_this_method": false}, "notes_on_the_results": {"notes": ["The couplings are from the energies of collinear orders, with the relaxed crystal held. 20 runs were made, in cells of up to 42 atoms. The k-meshes have 24 points. The order's distortion, which is averaged out of the structure, is left out of these runs too. It lowers the calculated order, so the model can understate that order's stability and its ordering temperature.", "They are fitted to E = −Σ J e·e over pairs of unit vectors, so a positive J favours parallel spins. There are 16 couplings, out to 5.4 Å, which take in those of longer bonds. Of the couplings, 2 are too small to tell from none, and taken as none. The fit has no separate term for one bond within that reach, at 5.39 Å, so its coupling is either missing or taken in by others. The fit misses the energies by 0.38 meV per spin, where those energies span 43 meV per spin.", "All of one atom's couplings add up to: Mn1 +47.8, Mn2 +11.2, Mn3 +24.0, Mn4 +29.0 meV. In such a sum each counts as positive where it favours this order. In the model, parallel spins lie 43 meV per spin above this order, with the structure held.", "Cooled in UppASD, the model ends in a spiral or canted state, 2.0 meV per spin below this order. That gain is 13.6% of the cooled state's energy. In that state the Mn1–Mn4 pairs at 3.28 Å that are parallel in this order have a mean cosine of −0.17, and the Mn2–Mn3 pairs at 3.68 Å that are parallel in this order have a mean cosine of −0.80.", "In a classical Monte Carlo (UppASD) the cooled state orders at 49 K, against 124 K in mean field. Since that state isn't the collinear order that was calculated, neither of its temperatures is given as a value. In a ferrimagnet the Curie–Weiss temperature describes only the susceptibility far above the transition, and says little about the transition itself.", "The remaining notes are on the crystal's structure and ground state.", "The magnetic order is undecided, since the lowest states are too close to rank with confidence.", "The gap depends on the order: in r²SCAN+U and on the same k-points, another state, with opposed spins and no net moment, has a gap that is 0.51 eV narrower.", "In its magnetic order, a distortion shifts atoms by up to 0.01 Å, which is averaged out in the structure that is given."]}, "run_times": {"this_property": ["r²SCAN+U single point, 20 runs (42 atoms, 24 k-points, spin-polarised): 15 to 34 s each on 16 vCPUs (AMD EPYC), summing to 7.7 min.", "UppASD, classical Heisenberg Monte Carlo temperature scan with the model's ground state (14 spins and 74 couplings per cell, supercells of some thousands of spins): 35 s on 16 vCPUs (Intel Xeon).", "Together these used 2.2 vCPU-hours."]}}